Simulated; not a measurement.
{"formula": "PbVF6", "space_group": "P-1", "property": "relaxed structure and formation energy", "method": {"name": "r²SCAN+U (U = 1 eV on V)", "program": "dft", "known_error": "On oxides and halides with a U in our tests, it missed measured formation enthalpies by 0.03 eV per atom and volumes by 1% on average. Its competing phases and elements may have used any of our builds. Put on one zero, their energies agreed within 0.13 meV per atom in nine of ten, but about one magnetic run in fifty ended in another state."}, "notes": ["A learned potential took the relaxation's first steps, and DFT finished it. No distortion of lower symmetry was looked for, except any that an order of spins or orbitals brings, so the crystal may be unstable against one.", "The values with spin–orbit coupling rest on a further run, with no atom moved and the spins started along c. All the others leave it out. In our tests on four compounds of Pb, formation energies lay 0.12 eV per atom below measured enthalpies on average without the coupling, and 0.03 below with it.", "The hull is built from a list of measured and predicted phases of these elements, in the same method. Most of those were relaxed by a learned potential and then loosely by DFT, which in a few left the potential's cell as it was.", "The energies of the metals with a U, and of O₂, F₂ and Cl₂, each have a shift that is fitted to measured formation enthalpies.", "In our tests on fluorides of Cr and Co, the method favoured the metal's higher valence by about 0.2 eV per metal atom, which bears on the energy above the hull.", "A label such as F1 counts that element's sites, in the structure's order.", "The formation energy is relative to fcc Pb, V's fitted energy and F₂'s fitted energy.", "In our tests on five chlorides and bromides, the gap in r²SCAN with a U was up to 1.5 eV too narrow. We have tested no fluoride, whose gap may be several eV too narrow.", "r²SCAN+U can choose the wrong magnetic order, or give one to a crystal that really has none.", "A U can give moments to a compound with one d electron that really has none, as it does the metal SrVO₃, and VO₂, whose ions really pair.", "With a U, an order of the d orbitals can distort a crystal far more than it really does."], "caution": "Some of these results are doubtful; see the notes after them.", "values": {"formation_energy_eV_per_atom": -2.864, "energy_above_hull_meV_per_atom": 2, "band_gap_eV": 1.22, "gap_is_direct": false, "least_direct_gap_eV": 1.35, "density_g_per_cm3": 5.13, "volume_Å3_per_atom": 15.05, "magnetic_order": "ferromagnetic", "kind_of_order_is_decided_in_this_method": false, "net_moment_μB_per_formula_unit": 1.0, "formation_energy_with_spin_orbit_eV_per_atom": -2.814, "band_gap_with_spin_orbit_eV": 1.2, "dimensions_of_bonding": 3, "is_polar": false, "nearest_neighbours_Å": {"V–F": 1.83, "Pb–F": 2.47}, "neighbours": {"Pb": "6 F (2 at 2.47 and 4 at 2.50 Å) [PbF₆ octahedron, angles 78 to 102°]", "V": "6 F (2 at 1.83, 2 at 1.84 and 2 at 1.88 Å) [VF₆ octahedron]", "F1": "1 V at 1.83 Å and 1 Pb at 2.47 Å (V–F–Pb 141°)", "F2": "1 V at 1.84 Å and 1 Pb at 2.50 Å (V–F–Pb 119°)", "F3": "1 V at 1.88 Å and 1 Pb at 2.50 Å (V–F–Pb 138°)"}, "shortest_distances_of_other_pairs_Å": {"Pb–V": 3.74}, "lowest_mixture_of_other_formulas": [{"formula": "Pb2VF8", "space_group": "C2/m", "share_of_atoms": 0.688, "formation_energy_eV_per_atom": -2.812, "structure_is_from": "Alexandria"}, {"formula": "VF4", "space_group": "P2_1/c", "share_of_atoms": 0.312, "formation_energy_eV_per_atom": -2.985}], "energy_above_that_mixture_meV_per_atom": 2}, "structure": {"cell": {"a": 4.86, "b": 5.485, "c": 5.556, "alpha": 94.6, "beta": 109.86, "gamma": 116.07}, "sites": [["Pb", "1a", 0, 0, 0], ["V", "1g", 0, 0.5, 0.5], ["F", "2i", 0.1331, 0.2832, 0.6901], ["F", "2i", 0.2025, 0.4756, 0.281], ["F", "2i", 0.3886, 0.8312, 0.7394]], "relaxed_in": "r²SCAN+U (U = 1 eV on V)", "before_relaxation": {"source": "a calculated one, made by putting other elements into a structure from the Materials Project or the Crystallography Open Database and relaxing it with the learned potential PET-OMat", "space_group": "R-3", "cell": {"a": 5.938, "c": 15.321}, "sites": [["Pb", "3a", 0, 0, 0], ["V", "3b", 0, 0, 0.5], ["F", "18f", 0.0478, 0.4492, 0.2379]]}}, "notes_on_the_results": {"notes": ["The lowest orders that were compared lie within 1 meV per magnetic atom of each other, so in this method the crystal would order only below about 10 K, if at all, unless other pairs of spins couple more strongly.", "The crystal's relaxation moved far from the starting structure.", "The crystal's relaxation began in space group R-3 with 8 atoms in the primitive cell, and didn't keep that symmetry.", "Through its 6 F, Pb shares corners with 6 V. Through its 6 F, V shares corners with 6 Pb.", "No other structure of this formula was found to lie lower.", "The magnetic order is undecided, since the lowest states are too close to rank with confidence.", "The gap depends on the order: in r²SCAN+U and on the same k-points, another state, with opposed spins and no net moment, has a gap that is 0.22 eV wider.", "Occupations of the d shells' natural orbitals, out of 1 for each spin, with U = 1 eV on V: V, majority 0.98, 0.30, 0.28, 0.19, 0.18 and minority 0.27, 0.26, 0.16 × 2, 0.12.", "The electrons with a U may settle in several states, and this is the lowest that a search found in this cell. The orbitals with a U have less symmetry than the starting structure, and the atoms were free to follow.", "The band gap is indirect, from the zone-boundary point k = (0.5, 0, 0) to the zone-boundary point k = (0.5, −0.5, 0). Both edges of the gap belong to the majority spin. The least direct gap within one spin lies at the zone-boundary point k = (0.5, 0, 0). Here k is in the reciprocal axes of the conventional cell."]}, "run_times": {"relaxation_and_ground_state": ["r²SCAN+U single point, 3 runs (8 atoms, spin-polarised): from 12 s (5×5×5 k-mesh, light settings) to 16 s (4×4×4 k-mesh) on 4 vCPUs (Intel Xeon), summing to 40 s.", "r²SCAN+U search for the lowest filling of the orbitals, 3 runs (8 atoms, spin-polarised, light settings): from 10 s (3×3×3 k-mesh) to 1.8 min (16 k-points) on 4 vCPUs (Intel Xeon), summing to 3.5 min.", "r²SCAN+U single point, 23 runs: from 6 s (8 atoms, 48 k-points, light settings) to 39 s (8 atoms, 4×4×4 k-mesh, spin-polarised) on 4 vCPUs (Intel Xeon), summing to 7.0 min.", "r²SCAN+U single point, 2 runs (16 atoms, 64 k-points, spin-polarised, light settings): 8 to 10 s each on 16 vCPUs (AMD EPYC).", "r²SCAN+U relaxation (8 atoms, 4×4×4 k-mesh, spin-polarised, 17 steps): 2.3 min on 4 vCPUs (Intel Xeon).", "r²SCAN+U relaxation, 7 runs (spin-polarised): from 6 s (16 atoms, 40 k-points, 2 steps) to 44 s (16 atoms, 32 k-points, 24 steps) on 16 vCPUs, summing to 2.4 min.", "r²SCAN+U single point with band energies, 3 runs (8 atoms, 336 k-points, spin-polarised): from 9 s (bands at 30 k-points) to 18 s (bands at 302 k-points) on 16 vCPUs, summing to 42 s.", "r²SCAN+U single point with band energies (8 atoms, 48 k-points, bands at 15 k-points, spin-polarised): 14 s on 4 vCPUs (Intel Xeon).", "r²SCAN+U+SOC single point with band energies (8 atoms, 48 k-points, bands at 15 k-points): 7 s on 16 vCPUs (AMD EPYC).", "Together these used 1.9 vCPU-hours."]}}